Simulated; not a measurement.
{"formula": "Y2MnC2", "space_group": "C2/m", "property": "orbital make-up of the electronic states", "method": {"name": "r²SCAN, with Löwdin's projections of the states", "program": "our DFT code", "known_error": "In our tests on 61 crystals, our DFT code and VASP agreed within 0.05 eV on a centre and 1 point on a share nine times in ten, but another choice of orbitals often changes a share by 10 to 60% of itself, and typically moves a centre by 0.1 eV, or by 0.3 for an early metal's d and 0.7 for a metal's p."}, "notes": ["Our DFT code projects the states on free atoms' orbitals, made orthogonal by Löwdin's method, and our own script averages over energy, so counts and shares are approximate.", "A shell's centre is the mean energy of the middle 80% of its filled states, over all its element's atoms, and its marks are the means around their 10% and 90% points. Its count includes its share of the bonds, so a formally empty shell has one too.", "Energies are from the Fermi level, and states are counted down to −12 eV, or −17 for Y 4d and C 2p. A shell may have gaps between its marks, so its centre is a mean and needn't be a level. Weight in a distant band can pull a mark far out, and the centre too.", "Densities of states are of both spins, and are converged to about 5%, except beside narrow peaks and in dips. Those at the Fermi level are averaged over about 0.1 eV, so beside a steep edge they take in its tail.", "The rest of the states lies in shells that aren't named, such as most elements' outer s, or in no orbital, as between the atoms. Most metals' empty p shells aren't projected on, so their neighbours' counts and shares take in part of that weight.", "The d shell of Y is wide enough to take in part of the neighbours' states, so its weight in the filled states and at the Fermi level can be too high.", "The remaining notes are on the crystal's structure and ground state.", "r²SCAN can give a metal moments that are too large, or that the real one lacks, and can choose the wrong order."], "caution": "The crystal's structure or ground state is in some doubt; see the notes after the results.", "structure": {"cell": {"a": 11, "b": 5.083, "c": 6.734, "beta": 119.59}, "sites": [["Y", "4i", 0.0323, 0, 0.2712], ["Y", "4i", 0.3211, 0, 0.8905], ["Mn", "4i", 0.3683, 0, 0.3722], ["C", "4i", 0.1855, 0, 0.1117], ["C", "4i", 0.4861, 0, 0.709]], "relaxed_in": "r²SCAN", "starting_structure": "a calculated one from the Alexandria database"}, "values": {"filled_shells": {"Y 4d": {"electrons_per_atom": 1.9, "centre_eV": null, "lower_mark_eV": null, "upper_mark_eV": -0.4}, "Mn 3d": {"electrons_per_atom": 5.6, "centre_eV": -2.74, "lower_mark_eV": -4.9, "upper_mark_eV": -0.8}, "C 2p": {"electrons_per_atom": 3.4, "centre_eV": -2.59, "lower_mark_eV": -4.2, "upper_mark_eV": -1.1}}, "states_at_the_fermi_level_per_eV_per_atom": 0.29, "mean_states_per_eV_per_atom_in_ranges_from_the_fermi_level": {"−1.5 to 0 eV": 0.45, "−0.3 to 0 eV": 0.44, "0 to 0.3 eV": 0.31, "0 to 1.5 eV": 0.5}, "shares_at_the_fermi_level_percent": {"Y 4d": 45, "Mn 3d": 25, "C 2p": 20, "the rest": 9}, "states_at_the_fermi_level_per_eV_per_atom_of_its_element": {"Y 4d": 0.33, "Mn 3d": 0.37, "C 2p": 0.15}}, "ground_state": {"method": "r²SCAN", "program": "our DFT code", "energy_above_hull_meV_per_atom": 30, "magnetic_order": "antiferromagnetic"}, "notes_on_the_results": {"notes": ["Part of Y 4d lies far down, among the s bands, which pull its lower mark down to −8.5 eV, and can pull its centre too, which comes out at −2.53 eV, so neither is given as a value.", "Within 1.5 eV of the Fermi level the density of states, per eV and atom and averaged over about 0.1 eV, is highest (0.68) at +0.95 eV. Within 1.5 eV of the Fermi level it is lowest (0.12) at −1.25 eV.", "The remaining notes are on the crystal's structure and ground state.", "Another structure of this formula, one built by analogy with a form of Y₂ReC₂, in space group Pnma, lies 6 meV per atom below the crystal."]}, "run_times": {"this_property": ["Our DFT code, r²SCAN single point with density of states (20 atoms, 168 k-points, 910-point k-mesh for the density of states, spin-polarised): 83 s on 16 vCPUs (AMD EPYC)."]}}